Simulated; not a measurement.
{"formula": "Ti2CrRh", "space_group": "P4/mmm", "property": "magnetic moments under pressure", "method": {"name": "r²SCAN, from cells of slightly less and more volume with the shape and atoms relaxed, at 0 K", "program": "dft", "known_error": "In our tests of r²SCAN on three strongly magnetic metals, the net moment's fall with pressure was within 12% of the measured one in two of them, but three times too small in YFe₂, and in 29 crystals whose d ln m/d ln V was 1 or more, another meta-GGA found no magnetic order in half, and typically differed by a factor of two in the rest."}, "notes": ["The remaining notes are on the crystal's structure and ground state.", "r²SCAN puts the magnetic metals Cr, Fe and Co too low in energy beside many of their compounds, so one that has been made can seem unstable, most of all where that element is among its competing phases.", "r²SCAN can give a metal moments that are too large, or that the real one lacks, and can choose the wrong order."], "caution": "The crystal's structure or ground state is in some doubt; see the notes after the results.", "values": {"log_moment_slope_with_log_volume": 3.3, "hydrostatic_bulk_modulus_GPa": 168}, "structure": {"cell": {"a": 4.362, "c": 3.029}, "sites": [["Ti", "2e", 0, 0.5, 0.5], ["Cr", "1a", 0, 0, 0], ["Rh", "1c", 0.5, 0.5, 0]], "relaxed_in": "r²SCAN", "starting_structure": "a calculated one from the Alexandria database"}, "ground_state": {"method": "r²SCAN", "program": "dft", "energy_above_hull_meV_per_atom": 65, "magnetic_order": "ferromagnetic"}, "notes_on_the_results": {"notes": ["With 2% less and more volume (steps of 0.02 in ln V), and the shape and atoms relaxed, in the same magnetic order, the pressure changes by +3.51 and −3.20 GPa, which is a bulk modulus of 168 GPa. Each 1% of volume changes a by 0.34% and c by 0.33%.", "The integral of the spin density's size, which is 0.73 μB per atom, changes by −6.40% when squeezed and by +6.79% when stretched, so d ln m/d ln V is 3.30. The net moment changes by −0.021 and +0.021 μB per formula unit.", "The remaining notes are on the crystal's structure and ground state.", "Another structure of this formula, one from OQMD in space group P4/mmm too but with its atoms arranged differently, lies 34 meV per atom below the crystal."]}, "run_times": {"this_property": ["r²SCAN relaxation in a fixed cell, 7 runs (4 atoms, 3,630 k-points, spin-polarised, 1 step): 11 to 30 s each on 16 vCPUs, summing to 1.9 min."]}}